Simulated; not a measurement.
{"fragment": "AlO", "formula": "AlO", "face": "Ru(0001)", "about": "Part of a network of reactions for the thermal atomic layer deposition of Ru on itself. The slab was cut from the crystal at rev-vdW-DF2's lattice (a = 2.711, c = 4.276 Å), and is 6.4 Å thick, with its lowest 50% of atoms held. In rev-vdW-DF2's tests of this slab with Cl, CO and an adatom, a finer k-mesh than the energies' moved an energy of adsorption by up to 0.01 eV (0.5%), a wider cell (where the site was the same) by 0.01 eV (0.6%), and more held layers by 0.07 eV (3.3%), where the percentages are of those energies' mean size.", "method": "Plane-wave PAW DFT. rev-vdW-DF2 made the structures and vibrations, from starts that learned potentials proposed, and r²SCAN+rVV10, optB88-vdW and RPBE are single points on those structures. optB88-vdW is close kin to rev-vdW-DF2, so their agreement shows little, and RPBE has no dispersion, so it binds large fragments too weakly. A star marks what is adsorbed. Each fragment is alone in its cell on a clean face, where a film that grows is crowded and rough. Energies are electronic, with no zero-point energy unless they say so. The slab is Ru64, with its lowest 32 atoms held, in a cell of 1.02 nm² by 22.5 Å, with a dipole correction. Its k-mesh is 2×2 shifted for structures and 3×3 shifted for energies, which are extrapolated from a Gaussian smearing of 0.2 eV. Each energy had a search for lower electronic states. rev-vdW-DF2's also tested for a magnet, and the other methods have spin only where it found one. Free molecules and solids were relaxed in rev-vdW-DF2 too, in cells and meshes of their own, and each method has one cutoff for them and the slab. Atoms count as bonded within 1.22 times the sum of their covalent radii plus 0.1 Å, and hollows of different stacking aren't told apart. Wavenumbers are with the slab held still, so by the reduced mass the stretch of a bond to one of its atoms is too low, by up to about half where that atom is much the lighter.", "search": "The learned potential PET-MAD relaxed 40 starts, which were made by docking it at random sites. It then tried 16 changes to the lowest. Another learned potential relaxed 48 more starts. DFT relaxed 5 of the proposed structures.", "known_errors": ["Against 9 binding energies of H, O and small molecules on Ru, Rh and Ir, derived from measurements, the mean absolute error was 0.33 eV (29% of the mean size) in rev-vdW-DF2, 0.49 (43%) in r²SCAN+rVV10, 0.33 (29%) in optB88-vdW and 0.29 (25%) in RPBE. In rev-vdW-DF2, all of them were too strong. RPBE's error is mostly that of NH₃ and two alkanes, which it binds too weakly or not at all. In rev-vdW-DF2, 7 differences between them of over 0.2 eV (0.61 on average) were 25% off, and 100% had the right sign. So rev-vdW-DF2 missed our pass mark (0.2 eV and 25%, with differences under 50% off and 85% right in sign). Trends between faces are barely tested. No measured case had a halogen, a precursor or a large ligand, or was on Mo or a compound.", "In all 26 whole reactions that were checked against tabulated enthalpies (of metal halides, carbonyls and RuO₄), all four methods put the way from the gaseous precursor to the film too far uphill, by a mean 1.6 to 1.9 eV a molecule (47% to 57% of the mean size). Their spread doesn't show this error, and how it's shared among the steps is unknown.", "A random 75 early fragments were searched again, about three times as hard and from another seed. In rev-vdW-DF2 that found a state over 0.1 eV lower (3% of a mean formation energy) in 6 of them, by at most 0.8 eV. The larger ones among them had had about 50 to 65 starts on PET-MAD, where later ones have 112."], "formation_energy_eV": {"reaction": "Al(solid) + H2O(g) → AlO* + H2(g)", "rev-vdW-DF2": -1.29, "r²SCAN+rVV10": -1.25, "optB88-vdW": -1.43, "RPBE": -0.56, "range": "0.87 eV, 77% of their mean size (0.18 eV without RPBE)", "signs": "agree"}, "in_rev-vdW-DF2": {"bonded": "Al to 3 Ru; O to 3 Ru", "bonds_to_the_slab_Å": {"Al1–Ru(s)": [2.46, 2.69, 2.7], "O2–Ru(s)": [2.21, 2.22, 2.25]}, "own_bonds_Å": {"Al1–O2": 1.8}, "bader_charge_e": 0.04, "bader_charges_e": {"Al1": 1.28, "O2": -1.24}, "work_function_eV": {"clean": 5.3, "with_it": 4.89}, "d_band_centre_of_the_bonded_atoms_when_clean_eV": -1.46, "largest_move_of_a_slab_atom_Å": 0.09, "wavenumbers_cm-1": "94 158 197 242 351 599", "poses_and_their_eV_above_it_on_the_structures_mesh": [["Al to 3 Ru; O to 3 Ru", 0.0], ["Al to 3 Ru; O to 3 Ru", 0.08], ["Al to 3 Ru; O to 1 Ru", 0.23], ["Al to 3 Ru; O to 1 Ru", 0.31]], "structure_Å": "Al1 0.00 0.00 2.07; O2 0.00 -1.74 1.61; Ru(s) -1.36 -1.07 0.00; Ru(s) 1.38 -1.07 0.00; Ru(s) 0.01 1.40 0.04; Ru(s) 0.01 -3.34 0.03"}, "run_times": ["a search for a fragment's poses with the learned potential PET-MAD (66 atoms): 66 s on 16 vCPUs (AMD EPYC).", "relaxations with a learned potential, and not DFT (66 atoms): 4 s on one shared H100.", "rev-vdW-DF2 relaxation of a slab, 6 runs (64 to 66 atoms): 29 to 159 s each on 16 vCPUs (AMD EPYC, Intel Xeon).", "rev-vdW-DF2 single point on a slab, with a search for lower electronic states, 3 runs (64 to 66 atoms): 16 to 310 s each on 16 vCPUs (AMD EPYC).", "r²SCAN+rVV10 single point on a slab, with a search for lower electronic states, 2 runs (64 to 66 atoms): 130 to 241 s each on 16 vCPUs (AMD EPYC, Intel Xeon).", "optB88-vdW single point on a slab, with a search for lower electronic states, 2 runs (64 to 66 atoms): 32 to 58 s each on 16 vCPUs (AMD EPYC).", "RPBE single point on a slab, with a search for lower electronic states, 2 runs (64 to 66 atoms): 24 to 54 s each on 16 vCPUs (AMD EPYC, Intel Xeon).", "rev-vdW-DF2 force constants of an adsorbate by finite differences in the DFT code (66 atoms): 454 s on 16 vCPUs (Intel Xeon)."]}